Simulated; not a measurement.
{"formula": "Li2V2O5F2", "space_group": "Cc", "property": "band gap", "method": {"name": "HSE06, without phonons or spin–orbit coupling, but for the values that name the coupling", "program": "dft", "known_error": "In our tests on 25 oxides of early transition metals to which it gave 2 to 4 eV, HSE06 missed the measured gap, mostly an edge of absorption, by 0.4 eV on average, and was usually too wide."}, "notes": ["HSE06's band edges were sought on its k-mesh, at points where the ground state's bands lie at or near their edges, and where its own levels pointed to a narrower gap. So a place that symmetry doesn't fix is usually taken from those bands, and is only rough.", "Coordinates of k are in the reciprocal axes of the conventional cell."], "caution": "The crystal's structure or ground state is in some doubt; see the notes after the results.", "structure": {"cell": {"a": 12.259, "b": 7.098, "c": 6.745, "beta": 122}, "sites": [["Li", "4a", 0, 0.0051, 0], ["Li", "4a", 0.0906, 0.2835, 0.3402], ["V", "4a", 0.1548, 0.2863, 0.9227], ["V", "4a", 0.3739, 0.0065, 0.3731], ["O", "4a", 0.035, 0.2952, 0.9764], ["O", "4a", 0.2054, 0.5013, 0.4499], ["O", "4a", 0.2744, 0.1864, 0.2153], ["O", "4a", 0.2724, 0.1656, 0.8327], ["O", "4a", 0.4211, 0.0674, 0.6702], ["F", "4a", 0.039, 0.2872, 0.5839], ["F", "4a", 0.069, 0.0237, 0.3167]], "relaxed_in": "r²SCAN", "starting_structure": "a calculated one from the Materials Project"}, "values": {"band_gap_eV": 3.53, "gap_type": "direct", "valence_top_at": "near k = (0.29, 0.02, −0.56)", "conduction_bottom_at": "near k = (0.29, 0.02, −0.56)", "least_direct_gap_eV": 3.53, "band_gap_with_spin_orbit_eV": 3.52}, "ground_state": {"method": "r²SCAN", "program": "dft", "energy_above_hull_meV_per_atom": 72, "band_gap_eV": 2.47, "magnetic_order": "none"}, "notes_on_the_results": {"notes": ["The gap with spin–orbit coupling is HSE06's, less the 0.01 eV that the coupling takes from the gap in r²SCAN on this structure.", "The remaining notes are on the crystal's structure and ground state.", "Learned potentials relaxed some other structures of this formula and put them higher, and DFT didn't calculate them, so one may still be lower."]}, "run_times": {"this_property": ["HSE06 single point with band energies (22 atoms, 48 k-points, bands at 6 k-points): 45 s on 16 vCPUs (Intel Xeon).", "r²SCAN+SOC single point with band energies (22 atoms, 48 k-points, with a search for the band edges over many further k-points): 64 s on 16 vCPUs (Intel Xeon).", "Together these used 29 vCPU-minutes.", "Of these, the runs added for a study of the band edges with spin–orbit coupling (methods run: r²SCAN+SOC) used 17 vCPU-minutes.", "A calculation may also rest on runs that weren't added for it."]}}